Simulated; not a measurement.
{"formula": "HfIr3", "space_group": "Pm-3m", "property": "surface energy and work function", "of": {"face": "(1 1 0)", "termination": "half a plane of Ir, with HfIr at 1.39 Å beneath it as cut"}, "method": {"name": "r²SCAN on a slab", "program": "dft", "known_error": "In our r²SCAN tests, work functions were 0.2 eV too low on average and up to 0.7 (37 faces of 16 crystals), and five elements' mean surface energies within 21% of measurement; compounds' are untested."}, "notes": ["The surface stress is rough: in our test on one face of a metal, it went from 0.8 to 1.9 N/m with the mesh and the thickness.", "The cut leaves half of one plane on each side, and a face that ends in a whole plane can have very different values.", "The cut breaks 27.3 Hf–Ir (2.79 Å) and 27.3 Ir–Ir (2.79 Å) bonds per nm², for the two new faces together.", "The slab is bare and stoichiometric. A learned potential (PET-OMat) chose its cut and starting positions, from which r²SCAN relaxed it. A reconstruction may have been missed, and no other thickness was tried.", "The values leave out spin–orbit coupling."], "values": {"surface_energy_J_per_m2": 2.96, "work_function_eV": 4.48, "tensile_surface_stress_averaged_over_directions_N_per_m": 2.1, "outer_atoms_move_out_from_slab_middle_A": {"Ir": -0.18}}, "structure": {"cell": {"a": 3.942}, "sites": [["Hf", "1a", 0, 0, 0], ["Ir", "3c", 0, 0.5, 0.5]], "relaxed_in": "r²SCAN", "starting_structure": "a measured one from the Crystallography Open Database", "slab": {"atoms": 48, "thickness_A": 16.7, "surface_cell": {"a": 5.58, "b": 7.88, "gamma": 90.0}}}, "ground_state": {"method": "r²SCAN", "program": "dft", "energy_above_hull_meV_per_atom": 0, "magnetic_order": "none"}, "notes_on_the_results": {"notes": ["Another cut of this face gives 2.97 J/m², as the mean of its two sides."]}, "run_times": {"this_property": ["The learned potential PET-OMat, first guess at the structure, which DFT may not use (4 atoms): 10 s on 4 vCPUs (AMD EPYC).", "The learned potential PET-OMat, screening and relaxations of candidate slabs, 3 runs (at most 112 atoms): from 27 s (1 face) to 42 s (8 faces) on 16 vCPUs, summing to 1.8 min.", "r²SCAN relaxation in a fixed cell, 5 runs (cell with vacuum): from 18 s (16 atoms, 100 k-points, 4 steps) to 83 s (48 atoms, 35 k-points, 5 steps) on 16 vCPUs, summing to 3.6 min.", "r²SCAN single point, 7 runs: from 15 s (4 atoms, 3,332 k-points) to 89 s (28 atoms, 100 k-points, cell with vacuum) on 4 vCPUs, summing to 5.0 min.", "r²SCAN single point, 3 runs (cell with vacuum): from 51 s (24 atoms, 140 k-points) to 1.7 min (48 atoms, 70 k-points) on 16 vCPUs (AMD EPYC), summing to 3.6 min.", "Together these used 2.8 vCPU-hours.", "These runs were for 5 cuts of its faces together."]}}